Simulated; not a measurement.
{"formula": "MnRhSi", "space_group": "Pnma", "property": "orbital make-up of the electronic states", "method": {"name": "r²SCAN, with Löwdin's projections of the states", "program": "our DFT code", "known_error": "In our tests on 61 crystals, our DFT code and VASP agreed within 0.05 eV on a centre and 1 point on a share nine times in ten, but another choice of orbitals often changes a share by 10 to 60% of itself, and typically moves a centre by 0.1 eV, or by 0.3 for an early metal's d and 0.7 for a metal's p."}, "notes": ["Our DFT code projects the states on free atoms' orbitals, made orthogonal by Löwdin's method, and our own script averages over energy, so counts and shares are approximate.", "A shell's centre is the mean energy of the middle 80% of its filled states, over all its element's atoms, and its marks are the means around their 10% and 90% points. Its count includes its share of the bonds, so a formally empty shell has one too.", "Energies are from the Fermi level, and states are counted down to −12 eV, or −17 for Si 3p. A shell may have gaps between its marks, so its centre is a mean and needn't be a level. Weight in a distant band can pull a mark far out, and the centre too.", "Densities of states are of both spins, and are converged to about 5%, except beside narrow peaks and in dips. Those at the Fermi level are averaged over about 0.1 eV, so beside a steep edge they take in its tail.", "The rest of the states lies in shells that aren't named, such as most elements' outer s, or in no orbital, as between the atoms. Most metals' empty p shells aren't projected on, so their neighbours' counts and shares take in part of that weight.", "The remaining notes are on the crystal's structure and ground state.", "r²SCAN can give a metal moments that are too large, or that the real one lacks, and can choose the wrong order.", "r²SCAN's large moments on Mn made several metals' volumes over 5% too large in our tests."], "structure": {"cell": {"a": 6.084, "b": 3.821, "c": 7.177}, "sites": [["Mn", "4c", 0.027, 0.25, 0.1811], ["Rh", "4c", 0.1613, 0.25, 0.5639], ["Si", "4c", 0.2734, 0.25, 0.8773]], "relaxed_in": "r²SCAN", "starting_structure": "a calculated one from the Materials Project"}, "values": {"filled_shells": {"Mn 3d": {"electrons_per_atom": 5.6, "centre_eV": -3.08, "lower_mark_eV": -5.0, "upper_mark_eV": -1.3}, "Rh 4d": {"electrons_per_atom": 8.5, "centre_eV": -3.48, "lower_mark_eV": -5.8, "upper_mark_eV": -1.5}, "Si 3p": {"electrons_per_atom": 3.0, "centre_eV": -4.27, "lower_mark_eV": -6.4, "upper_mark_eV": -1.0}}, "states_at_the_fermi_level_per_eV_per_atom": 0.26, "mean_states_per_eV_per_atom_in_ranges_from_the_fermi_level": {"−1.5 to 0 eV": 0.5, "−0.3 to 0 eV": 0.27, "0 to 0.3 eV": 0.31, "0 to 1.5 eV": 0.49}, "shares_at_the_fermi_level_percent": {"Mn 3d": 36, "Rh 4d": 26, "Si 3p": 25, "the rest": 13}, "states_at_the_fermi_level_per_eV_per_atom_of_its_element": {"Mn 3d": 0.28, "Rh 4d": 0.21, "Si 3p": 0.2}}, "ground_state": {"method": "r²SCAN", "program": "our DFT code", "energy_above_hull_meV_per_atom": 0, "magnetic_order": "ferromagnetic"}, "notes_on_the_results": {"notes": ["Within 1.5 eV of the Fermi level the density of states, per eV and atom and averaged over about 0.1 eV, is highest (0.80) at +1.30 eV. Within 1.5 eV of the Fermi level it is lowest (0.26) at +0.05 eV."]}, "run_times": {"this_property": ["Our DFT code, r²SCAN single point with density of states (12 atoms, 270 k-points, 1,683-point k-mesh for the density of states, spin-polarised): 37 s on 16 vCPUs (AMD EPYC)."]}}